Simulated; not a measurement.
{"formula": "Sc2Ni3Al9", "space_group": "C2/c", "property": "relaxed structure and formation energy", "method": {"name": "r²SCAN", "program": "dft", "known_error": "On alloys and other crystals with few anions or none in our tests, it missed measured formation enthalpies by 0.05 eV per atom and volumes by 1.5% on average. Its competing phases and elements may have used any of our builds. Put on one zero, their energies agreed within 0.13 meV per atom in nine of ten, but about one magnetic run in fifty ended in another state."}, "notes": ["A learned potential took the relaxation's first steps, and DFT finished it. No distortion of lower symmetry was looked for, except any that an order of spins or orbitals brings, so the crystal may be unstable against one.", "The hull is built from a list of measured and predicted phases of these elements, in the same method. Most of those were relaxed by a learned potential and then loosely by DFT, which in a few left the potential's cell as it was.", "In our tests the cohesive energies of 22 transition metals missed by 0.4 eV per atom on average, and a compound carries its elements' errors in proportion.", "The states at the Fermi level are averaged over about 0.1 eV.", "A label such as Ni1 counts that element's sites, in the structure's order.", "The formation energy is relative to hcp Sc (ferromagnetic in r²SCAN, unlike the real metal; the moments lower that metal by about 40 meV per Sc atom), ferromagnetic fcc Ni and fcc Al.", "Our list of phases has no other structure of this formula, so none was compared."], "caution": "Some of these results are doubtful; see the notes after them.", "values": {"formation_energy_eV_per_atom": -0.586, "energy_above_hull_meV_per_atom": 0, "cohesive_energy_eV_per_atom": 4.47, "band_gap_eV": 0.0, "states_at_fermi_level_per_eV_per_atom": 0.41, "unenhanced_sommerfeld_coefficient_mJ_per_K2_per_mol_of_atoms": 0.97, "density_g_per_cm3": 4.07, "volume_Å3_per_atom": 14.84, "magnetic_order": "ferromagnetic", "kind_of_order_is_decided_in_this_method": false, "net_moment_μB_per_formula_unit": 0.67, "dimensions_of_bonding": 3, "is_polar": false, "nearest_neighbours_Å": {"Ni–Al": 2.4, "Sc–Al": 2.87}, "neighbours": {"Sc": "11 Al at 2.87 to 2.99 Å", "Ni1 and Ni2": "8 Al at 2.40 to 2.55 Å", "Al1 and Al4": "2 Ni at 2.40 to 2.42 Å (138 to 139° apart), 6 Al at 2.69 to 2.80 Å and 2 Sc at 2.90 to 2.97 Å", "Al2": "3 Ni (1 at 2.43 and 2 at 2.55 Å), 6 Al (5 at 2.70 to 2.75 and 1 at 3.15 Å) and 3 Sc (1 at 2.91 and 2 at 2.92 Å)", "Al3": "3 Ni (1 at 2.45, 1 at 2.54 and 1 at 2.55 Å), 5 Al at 2.68 to 2.80 Å and 2 Sc at 2.98 and 2.99 Å", "Al5": "3 Ni (1 at 2.45, 1 at 2.53 and 1 at 2.54 Å), 5 Al at 2.69 to 2.74 Å and 3 Sc (1 at 2.87, 1 at 2.89 and 1 at 2.90 Å)"}, "shortest_distances_of_other_pairs_Å": {"Sc–Ni": 3.27}, "lowest_mixture_of_other_formulas": [{"formula": "Ni2Al3", "space_group": "P-3m1", "share_of_atoms": 0.429, "formation_energy_eV_per_atom": -0.64, "structure_is_from": "the Materials Project"}, {"formula": "ScAl3", "space_group": "Pm-3m", "share_of_atoms": 0.4, "formation_energy_eV_per_atom": -0.481, "structure_is_from": "the Materials Project"}, {"formula": "ScNiAl2", "space_group": "Cmcm", "share_of_atoms": 0.171, "formation_energy_eV_per_atom": -0.686, "structure_is_from": "the Materials Project"}], "energy_above_that_mixture_meV_per_atom": -1}, "structure": {"cell": {"a": 12.693, "b": 7.282, "c": 9.925, "beta": 115.07}, "sites": [["Sc", "8f", 0.1699, 0.0837, 0.2499], ["Ni", "4c", 0.25, 0.25, 0], ["Ni", "8f", 0.0858, 0.2433, 0.5006], ["Al", "4e", 0, 0.3604, 0.25], ["Al", "8f", 0.0587, 0.0768, 0.9253], ["Al", "8f", 0.1028, 0.4131, 0.0527], ["Al", "8f", 0.1088, 0.3101, 0.7482], ["Al", "8f", 0.2281, 0.4143, 0.4281]], "relaxed_in": "r²SCAN", "before_relaxation": {"source": "a calculated one from the Alexandria database", "space_group": "C2/c", "cell": {"a": 12.758, "b": 7.332, "c": 10.021, "beta": 114.93}, "sites": [["Sc", "8f", 0.1694, 0.0837, 0.2502], ["Ni", "4c", 0.25, 0.25, 0], ["Ni", "8f", 0.0853, 0.2441, 0.5001], ["Al", "4e", 0, 0.3616, 0.25], ["Al", "8f", 0.0588, 0.0772, 0.9258], ["Al", "8f", 0.104, 0.4133, 0.056], ["Al", "8f", 0.1093, 0.3093, 0.7484], ["Al", "8f", 0.2281, 0.4142, 0.4274]]}}, "notes_on_the_results": {"notes": ["The magnetic order is undecided, since the lowest states are too close to rank with confidence. DFT often gives a metal weak moments that the real one lacks, so this one's may not be real."]}, "run_times": {"relaxation_and_ground_state": ["The learned potential PET-OMat, first guess at the structure, which DFT may not use (28 atoms): 10 s on 4 vCPUs (AMD EPYC).", "r²SCAN single point, 12 runs: from 9 s (28 atoms, 100 k-points, light settings) to 2.0 min (56 atoms, 50 k-points, spin-polarised, light settings) on 16 vCPUs (AMD EPYC), summing to 7.5 min.", "r²SCAN relaxation, 2 runs (28 atoms, 100 k-points): 18 s (3 steps) and 47 s (spin-polarised, 5 steps) on 16 vCPUs (AMD EPYC).", "r²SCAN single point with band energies (28 atoms, 240 k-points, bands at 172 k-points, spin-polarised): 87 s on 16 vCPUs (AMD EPYC).", "Together these used 2.7 vCPU-hours."]}}